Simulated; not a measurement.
{"formula": "HgCdTe2", "space_group": "P-4m2", "property": "spin–orbit splittings at the band edges", "method": {"name": "r²SCAN with spin–orbit coupling", "program": "dft", "known_error": "In our tests on 11 semiconductors with no atom heavier than tellurium, r²SCAN's split-off energies were typically 5% under the measured ones (in Carrier and Wei, arXiv:cond-mat/0403409), while its gaps are usually too narrow, and its spin splittings have had only one test against measurement (Sakano et al., arXiv:1205.3005)."}, "notes": ["The bands, and so the gap, were made self-consistent with spin–orbit coupling, with no atom moved.", "The remaining notes are on the crystal's structure and ground state.", "The ground state's two gaps alone don't show whether spin–orbit coupling has inverted the bands.", "With spin–orbit coupling a gap in r²SCAN+rVV10 is usually too narrow, unless the bands are inverted, so it needn't be nearer the real one than the gap without."], "caution": "Some of these results are doubtful; see the notes after them.", "values": {"r²SCAN_gap_without_the_coupling_eV": 0.34, "r²SCAN_gap_with_the_coupling_eV": 0.09, "valence_top_at": "Γ", "conduction_bottom_at": "Γ", "valence_spin_splitting_meV": 3, "conduction_spin_splitting_meV": 0, "conduction_spin_splitting_coefficient_α_eV_Å": 0.82}, "structure": {"cell": {"a": 4.615, "c": 6.511}, "sites": [["Hg", "1a", 0, 0, 0], ["Cd", "1c", 0.5, 0.5, 0.5], ["Te", "2g", 0, 0.5, 0.2511]], "relaxed_in": "r²SCAN+rVV10", "starting_structure": "an ordered model of a disordered alloy, made by putting other elements into a structure from the Materials Project or the Crystallography Open Database and relaxing it with the learned potential PET-OMat"}, "ground_state": {"method": "r²SCAN+rVV10", "program": "dft", "energy_above_hull_meV_per_atom": 5, "magnetic_order": "none"}, "notes_on_the_results": {"notes": ["In so narrow a gap the coupling may have inverted the bands, which this calculation doesn't check.", "r²SCAN's gap with the coupling, 0.09 eV, is well under HSE06's with spin–orbit coupling, 0.42, which can make the spin splittings many times too large.", "Without the coupling, the valence edge at Γ has three levels within 9.8 meV. With it, the second pair of levels there lies 3.3 meV lower than the first, and the third 795 meV lower. The closest fit to one threefold level has a split-off energy of 794 meV. That doesn't count as a value, since the coupling may have carried them past the other edge.", "Without the coupling, the conduction edge isn't a threefold level that lies clear of the other bands, so it gets no split-off energy.", "Spins at the valence edge: the band's two branches lie 3.4 meV apart. The edge lies 0.004 Å⁻¹ from Γ, where time reversal makes them meet, and under 1 meV higher than the band there. At Γ another level lies only 3.3 meV away, so no one linear coefficient describes it. In the directions that were tried, a step of 0.004 Å⁻¹ parts the two levels nearest the gap as an α of up to 0.41 eV Å would, which doesn't count.", "Spins at the conduction edge: the band's two branches lie within 1 meV of each other. Near Γ they part by 2αk, with a linear coefficient α of 0.82 eV Å across [0 0 1] and next to nothing along it. The spins turn the opposite way to k as k goes round the point, in Dresselhaus's pattern. Their component along any one axis makes up at most 50% of their squared length, with each direction of k weighted by its splitting squared. By the same measure, Rashba's pattern makes up 0%.", "The remaining notes are on the crystal's structure and ground state.", "In r²SCAN+rVV10, a gap as narrow as this crystal's is often half the real one, or less."]}, "run_times": {"this_property": ["r²SCAN single point, 2 runs (4 atoms): 6 s (64 k-points) and 9 s (256 k-points) on 4 vCPUs (AMD EPYC).", "r²SCAN single point with band energies, 3 runs (4 atoms, 150 k-points): from 7 s (bands at 3 k-points) to 12 s (bands at 90 k-points) on 4 vCPUs (AMD EPYC), summing to 27 s.", "r²SCAN+SOC single point with band energies (4 atoms, 96 k-points, with a search for the band edges over many further k-points): 12 s on 16 vCPUs (AMD EPYC).", "Together these used 6.0 vCPU-minutes."]}}